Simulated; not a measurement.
{"material": "amorphous SiO₂/largely crystalline HfO₂ with an oxide layer of 75% Ca and 25% Sc", "family": "dipole layers between amorphous silica and largely crystalline hafnia", "design": {"dopant": "Ca", "codopant": "Sc", "share": 25}, "added_cations_1e14_per_cm2": {"Ca": 5.44, "Sc": 1.81}, "method": "Learned potentials made this structure. NEP89 quenched the two films, and PET-MAD relaxed them, and then, with every mass set to 25 u, melted the middle of the stack at 5000 K, held it at 3200 K for 4.5 ps, cooled it to 1400 K in 9 ps and then to 100 K, and relaxed it. r²SCAN at 500 eV (PAW, Γ point, dipole correction) then relaxed it for up to 12 steps, towards 0.12 eV/Å. Atoms tagged 0 stayed where the potentials put them, and those tagged 2 moved as one body. The undoped stacks' and crystalline oxides' values were calculated beforehand in the DFT code, with the same PAW files. A threshold shift is the vacuum step of a blank, which is the same stack with a layer of HfO₂, less this stack's.", "check_against_measurements": "This method missed its check: for six elements, differences between mean shifts were 0.32 V off, where 0.25 was allowed and predicting no change gives 0.44. That supports a large change's direction, and not its size. The other quantities are unchecked. No measured shift was compared for Ca. Measured with Sc alone, in other stacks: −0.05 V for a whole film of its oxide, with fixed charge taken out (Adachi et al., ECS Transactions 11(4), 157, 2007).", "limits": "There is no silicon channel, gate metal or fixed charge, and the layer was put at the interface by hand. The potentials have no explicit long-range electrostatics. PET-MAD's energies favour large dipoles more than r²SCAN's do, so it probably exaggerates differences between layers. The slab's free faces can set its gap. The melt's height is fixed by an assumed volume for each oxide, which the added thickness mostly repeats.", "note": "This is one small glass. Its step scatters from glass to glass by 0.6 to 1.2 V, depending on the layer, so only the mean of many is a prediction. A state's shares are as the DFT code divides it among the atoms, and another division would give other shares.", "zero_of_the_shifts": "The blank only adds HfO₂ to HfO₂, which should shift nothing, yet its vacuum step lies 0.26 ± 0.05 V from that of the stack with no layer, for an unknown cause. So the zero of these shifts is unsure by about that much, and those from the blank were mostly more negative than the measured ones.", "threshold_shift_of_all_cells_V": {"mean": -0.64, "standard_error": 0.078, "cells": 128, "mean_from_the_stack_with_no_layer": -0.376}, "r2SCAN": {"vacuum_step_hafnia_less_silica_eV": -0.587, "slab_gap_eV": 3.889, "highest_filled_state_shares": {"Si": 0.03, "O": 0.93, "Hf": 0.03, "Ca": 0.01, "Sc": 0.0}, "lowest_empty_state_shares": {"Si": 0.0, "O": 0.39, "Hf": 0.6, "Ca": 0.0, "Sc": 0.02}, "threshold_shift_V": -1.388, "largest_force_left_eV_per_angstrom": 0.091, "dopants": {"Ca": {"effective_coordination_number": 5.05, "oxygen_bond_angstrom": 2.367, "share_of_its_oxygens_on_Si": 0.67, "share_of_its_oxygens_on_Hf": 0.48}, "Sc": {"effective_coordination_number": 3.95, "oxygen_bond_angstrom": 2.021, "share_of_its_oxygens_on_Si": 0.67, "share_of_its_oxygens_on_Hf": 0.44}}, "Si_O_Si_bridges": 39, "oxygens_on_one_Si": 18, "O_O_bonds": 0}, "structure_from_the_learned_potentials": {"cell_angstrom": [10.5, 10.5, 29.0], "elements": "Si Si O O O Si O Si Si O O Si O O Si O O O O O O Si O O Si Si Si Si O O O Si O O O O Si O Si O O O O O Si O O O Si O O Si O Si O O Si O O O Si O Si O O O O O Si O Si O O O O Hf O Hf O Hf O O Hf O Hf Hf O O Hf O O O Hf O Hf O Hf O O O Hf O Hf O Hf Hf O Hf O O O O O O O O O O O O Hf O O O O Hf Hf O O Hf O O O Hf Hf Hf O Hf O O Hf O O O Ca Ca Ca O O O O O O O Sc Sc Ca Ca O Ca O", "tags": "01101100010001111011011010111101100111011111110010010011101000001100010021211111222212222112121221111122111221211121212122121212122221222111221111111111111111111", "positions_angstrom": [[5.265, 9.789, 6.429], [7.516, 5.816, 9.487], [5.89, 9.813, 15.046], [4.364, 3.748, 6.834], [8.634, 5.299, 10.565], [0.607, 0.828, 16.576], [2.082, 4.79, 7.484], [4.171, 7.804, 8.442], [0.012, 1.104, 7.156], [4.318, 9.853, 11.804], [4.382, 6.175, 8.162], [0.307, 8.926, 6.164], [2.952, 1.602, 7.639], [8.809, 0.638, 11.784], [6.496, 7.118, 12.096], [7.906, 3.069, 12.752], [7.141, 8.64, 12.601], [5.263, 8.869, 7.806], [9.776, 2.878, 10.923], [2.024, 0.474, 12.73], [6.665, 4.502, 8.954], [3.876, 8.306, 11.61], [1.793, 2.94, 9.36], [0.81, 10.486, 6.267], [1.689, 7.636, 13.737], [8.231, 9.89, 6.401], [1.341, 4.606, 12.839], [7.365, 6.554, 15.914], [0.657, 2.352, 18.891], [2.502, 8.006, 12.357], [0.596, 0.721, 8.654], [7.21, 9.181, 14.274], [1.994, 1.726, 16.748], [3.448, 6.298, 5.793], [4.139, 8.991, 5.503], [7.774, 7.876, 15.03], [3.255, 0.644, 11.784], [7.257, 2.205, 10.379], [2.056, 1.378, 8.972], [1.654, 5.973, 13.739], [9.176, 8.316, 9.997], [2.457, 7.865, 15.174], [6.725, 6.956, 10.431], [2.749, 4.097, 12.217], [9.99, 4.396, 10.511], [4.209, 1.898, 12.225], [1.498, 8.148, 5.373], [10.365, 4.466, 8.961], [8.443, 2.18, 11.573], [6.758, 9.815, 5.742], [2.825, 8.132, 7.584], [6.104, 3.253, 9.871], [8.307, 6.558, 8.254], [2.994, 7.885, 5.976], [3.914, 8.021, 10.006], [2.848, 0.679, 10.169], [4.271, 3.526, 12.351], [8.932, 0.849, 6.793], [0.419, 3.724, 13.738], [9.318, 9.075, 5.475], [3.603, 5.219, 7.054], [0.397, 2.699, 7.045], [4.455, 2.186, 7.44], [5.073, 0.924, 6.603], [5.2, 3.921, 11.032], [0.474, 5.224, 11.517], [5.297, 2.321, 8.839], [10.45, 8.149, 7.583], [1.056, 3.74, 8.154], [4.919, 7.28, 12.321], [9.045, 8.014, 8.412], [8.076, 9.159, 7.834], [2.11, 5.624, 23.567], [6.97, 2.654, 15.275], [9.106, 5.624, 23.564], [9.249, 8.329, 18.085], [7.639, 9.675, 17.714], [4.024, 5.783, 19.314], [1.191, 10.352, 15.435], [7.357, 0.348, 19.425], [9.099, 2.814, 23.623], [2.105, 0.373, 23.573], [0.357, 1.665, 23.201], [0.361, 0.412, 21.618], [9.115, 3.035, 18.318], [9.113, 9.503, 22.104], [9.111, 0.375, 23.575], [0.356, 3.138, 21.815], [3.858, 6.914, 23.199], [5.736, 1.608, 19.751], [5.687, 6.892, 19.285], [5.608, 8.063, 23.626], [7.324, 5.737, 19.398], [5.604, 0.373, 23.56], [1.798, 8.3, 17.16], [7.366, 0.406, 21.617], [2.109, 4.251, 22.096], [9.103, 4.417, 19.999], [2.111, 4.823, 19.724], [0.374, 10.129, 17.776], [5.577, 2.944, 18.299], [5.58, 9.647, 19.833], [9.103, 4.249, 22.098], [7.344, 5.66, 21.617], [0.213, 5.811, 19.505], [3.94, 0.381, 19.465], [7.393, 1.768, 17.86], [5.601, 4.253, 22.1], [2.11, 2.816, 23.624], [8.975, 6.952, 19.589], [2.108, 8.066, 23.625], [4.939, 4.142, 13.681], [2.107, 10.126, 19.994], [3.529, 2.215, 18.826], [7.362, 8.384, 21.814], [8.959, 1.642, 19.769], [5.603, 5.621, 23.578], [9.177, 9.639, 19.9], [3.846, 0.404, 21.612], [10.496, 4.62, 17.865], [5.609, 9.495, 22.096], [5.601, 2.814, 23.624], [10.436, 7.682, 16.588], [3.859, 8.38, 21.807], [5.09, 1.391, 16.756], [3.853, 1.664, 23.193], [2.126, 3.511, 17.914], [3.855, 3.128, 21.799], [5.576, 4.406, 19.97], [7.357, 6.913, 23.201], [0.361, 8.384, 21.804], [0.362, 5.661, 21.612], [7.351, 3.134, 21.805], [0.267, 0.559, 19.62], [0.361, 6.917, 23.195], [2.11, 9.502, 22.098], [3.862, 5.657, 21.616], [7.079, 0.939, 15.99], [5.762, 6.466, 15.929], [0.831, 7.614, 18.891], [7.354, 1.667, 23.195], [9.113, 8.064, 23.627], [4.172, 4.448, 17.804], [8.196, 5.287, 15.373], [0.045, 5.128, 15.561], [9.456, 7.113, 12.009], [7.617, 9.906, 10.484], [2.062, 4.463, 16.243], [0.217, 8.21, 13.464], [3.422, 9.805, 17.53], [7.338, 4.205, 18.098], [7.768, 6.939, 17.478], [3.281, 7.064, 17.863], [8.251, 10.402, 14.521], [3.464, 0.532, 15.99], [7.018, 4.189, 14.029], [10.481, 0.066, 13.452], [5.489, 8.297, 17.528], [7.32, 6.024, 12.856], [3.765, 5.595, 15.488], [9.777, 1.759, 16.606]]}, "structure_after_r2SCAN": {"cell_angstrom": [10.5, 10.5, 29.0], "elements": "Si Si O O O Si O Si Si O O Si O O Si O O O O O O Si O O Si Si Si Si O O O Si O O O O Si O Si O O O O O Si O O O Si O O Si O Si O O Si O O O Si O Si O O O O O Si O Si O O O O Hf O Hf O Hf O O Hf O Hf Hf O O Hf O O O Hf O Hf O Hf O O O Hf O Hf O Hf Hf O Hf O O O O O O O O O O O O Hf O O O O Hf Hf O O Hf O O O Hf Hf Hf O Hf O O Hf O O O Ca Ca Ca O O O O O O O Sc Sc Ca Ca O Ca O", "tags": "01101100010001111011011010111101100111011111110010010011101000001100010021211111222212222112121221111122111221211121212122121212122221222111221111111111111111111", "positions_angstrom": [[5.265, 9.789, 6.429], [7.524, 5.792, 9.46], [5.912, 9.495, 14.889], [4.364, 3.748, 6.834], [8.617, 5.245, 10.545], [0.65, 0.502, 16.352], [2.082, 4.79, 7.484], [4.171, 7.804, 8.442], [0.012, 1.104, 7.156], [4.333, 9.776, 11.789], [4.382, 6.175, 8.162], [0.307, 8.926, 6.164], [2.952, 1.602, 7.639], [8.807, 0.54, 11.668], [6.442, 6.965, 12.014], [7.932, 2.986, 12.639], [7.155, 8.454, 12.485], [5.263, 8.869, 7.806], [9.788, 2.794, 10.822], [2.056, 0.404, 12.683], [6.665, 4.502, 8.954], [3.865, 8.237, 11.596], [1.799, 2.937, 9.357], [0.81, 10.486, 6.267], [1.689, 7.478, 13.658], [8.231, 9.89, 6.401], [1.374, 4.472, 12.727], [7.443, 6.299, 15.702], [0.699, 1.985, 18.656], [2.473, 7.922, 12.283], [0.596, 0.721, 8.654], [7.252, 8.927, 14.139], [2.039, 1.394, 16.506], [3.448, 6.298, 5.793], [4.139, 8.991, 5.503], [7.889, 7.629, 14.845], [3.281, 0.572, 11.735], [7.286, 2.148, 10.281], [2.056, 1.378, 8.972], [1.686, 5.817, 13.65], [9.16, 8.282, 9.997], [2.527, 7.688, 15.051], [6.681, 6.902, 10.361], [2.775, 4.012, 12.051], [9.966, 4.334, 10.491], [4.251, 1.812, 12.149], [1.498, 8.148, 5.373], [10.365, 4.466, 8.961], [8.464, 2.088, 11.472], [6.758, 9.815, 5.742], [2.825, 8.132, 7.584], [6.143, 3.228, 9.847], [8.307, 6.558, 8.254], [2.994, 7.885, 5.976], [3.909, 8.006, 9.991], [2.867, 0.636, 10.129], [4.276, 3.433, 12.279], [8.932, 0.849, 6.793], [0.494, 3.514, 13.585], [9.318, 9.075, 5.475], [3.603, 5.219, 7.054], [0.397, 2.699, 7.045], [4.455, 2.186, 7.44], [5.073, 0.924, 6.603], [5.255, 3.874, 11.025], [0.459, 5.15, 11.481], [5.297, 2.321, 8.839], [10.45, 8.149, 7.583], [1.056, 3.74, 8.154], [4.882, 7.178, 12.281], [9.045, 8.014, 8.412], [8.076, 9.159, 7.834], [2.145, 5.217, 23.314], [6.96, 2.41, 15.106], [9.141, 5.217, 23.311], [9.294, 7.977, 17.877], [7.681, 9.332, 17.492], [4.072, 5.402, 19.094], [1.217, 10.058, 15.189], [7.389, -0.012, 19.186], [9.134, 2.407, 23.37], [2.14, -0.034, 23.32], [0.392, 1.258, 22.948], [0.396, 0.005, 21.365], [9.153, 2.672, 18.086], [9.147, 9.096, 21.851], [9.146, -0.032, 23.322], [0.391, 2.731, 21.562], [3.893, 6.506, 22.946], [5.762, 1.231, 19.495], [5.732, 6.506, 19.068], [5.642, 7.656, 23.374], [7.371, 5.366, 19.167], [5.638, -0.034, 23.307], [1.868, 7.979, 17.045], [7.4, -0.001, 21.364], [2.144, 3.844, 21.843], [9.142, 4.034, 19.755], [2.155, 4.452, 19.482], [0.433, 9.787, 17.537], [5.601, 2.598, 18.059], [5.604, 9.27, 19.568], [9.138, 3.842, 21.845], [7.379, 5.253, 21.364], [0.251, 5.429, 19.274], [3.972, 0.025, 19.222], [7.416, 1.428, 17.637], [5.636, 3.846, 21.847], [2.145, 2.409, 23.371], [9.026, 6.57, 19.362], [2.143, 7.659, 23.372], [4.891, 3.996, 13.645], [2.14, 9.735, 19.734], [3.564, 1.868, 18.601], [7.397, 7.977, 21.562], [8.999, 1.267, 19.516], [5.638, 5.214, 23.325], [9.225, 9.265, 19.656], [3.881, -0.003, 21.359], [10.534, 4.25, 17.637], [5.643, 9.088, 21.843], [5.635, 2.407, 23.371], [10.514, 7.319, 16.402], [3.894, 7.973, 21.554], [5.083, 1.078, 16.501], [3.888, 1.257, 22.94], [2.162, 3.156, 17.673], [3.89, 2.721, 21.546], [5.608, 4.019, 19.722], [7.392, 6.506, 22.948], [0.396, 7.977, 21.552], [0.397, 5.254, 21.359], [7.385, 2.727, 21.552], [0.306, 0.198, 19.384], [0.396, 6.51, 22.942], [2.144, 9.095, 21.845], [3.897, 5.25, 21.362], [7.072, 0.677, 15.781], [5.849, 6.18, 15.668], [0.884, 7.24, 18.705], [7.388, 1.26, 22.942], [9.148, 7.656, 23.374], [4.216, 4.11, 17.556], [8.285, 5.044, 15.167], [0.091, 4.872, 15.405], [9.381, 7.0, 12.018], [7.538, 9.805, 10.458], [2.103, 4.149, 16.032], [0.216, 8.041, 13.382], [3.468, 9.483, 17.314], [7.378, 3.862, 17.849], [7.798, 6.632, 17.275], [3.36, 6.726, 17.656], [8.269, 10.166, 14.343], [3.484, 0.175, 15.735], [6.976, 4.008, 13.947], [10.486, -0.09, 13.282], [5.536, 7.964, 17.365], [7.23, 5.842, 12.751], [3.797, 5.356, 15.373], [9.812, 1.417, 16.381]]}, "run_times": ["melt and quench of 2 cells with the learned potential PET-MAD, 64 runs (161 atoms): 2,062 to 7,058 s each on 4 vCPUs (AMD EPYC, Intel Xeon).", "r²SCAN relaxation, 128 runs (161 atoms): 92 to 856 s each on 16 vCPUs (AMD EPYC, Intel Xeon).", "HSE06 single point, 4 runs (161 atoms): 427 to 442 s each on 16 vCPUs (AMD EPYC)."]}